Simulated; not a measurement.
{"series": "Zr adatoms on faces of W", "what_changes": "the face", "about": "These values are gathered from the members' own records, and the series may have further members that aren't given here. A pair of members is compared in the methods that have both. The methods disagree on it if two put it in opposite orders, each by more than any stated margin, and it's otherwise too close to tell if one is within that margin. Signs are counted likewise. A percentage is null where the mean size is within the margin. Agreement between methods doesn't show that they're right.", "quantities": [{"quantity": "barrier for hopping, in the easiest direction, in eV", "methods_and_checks": ["Plane-wave PAW in the DFT code. Sites and paths were searched on a learned potential that was corrected to each member's first method, and were converged in every semilocal one, while any hybrid's values are single points. A barrier for hopping is the highest saddle on the lowest route that was found from the adatom's lowest site to a copy of it, less that site's energy. On flat faces, mostly of metals, r²SCAN+rVV10's barriers have a median error of 26% against 87 measurements, which misses our mark of 20%."], "members": [{"member": "W(100)", "note": "Its own record lists a doubt.", "r²SCAN+rVV10": 1.173, "PBEsol": 1.206, "RPBE": 1.184}, {"member": "W(110)", "r²SCAN+rVV10": 0.454, "PBEsol": 0.446, "RPBE": 0.423}, {"member": "W(211)", "note": "Its own record lists a doubt.", "PBEsol": 0.544, "r²SCAN+rVV10": 0.564, "RPBE": 0.53}], "agreement": {"margin": 0.02, "all methods": {"on_each_member's_sign": {"agree": 3, "disagree": 0}, "on_each_pair's_order": {"agree": 3, "disagree": 0}}, "PBEsol against r²SCAN+rVV10": {"on_each_member's_sign": {"agree": 3, "disagree": 0}, "on_each_pair's_order": {"agree": 3, "disagree": 0}, "mean_difference": 0.00167, "mean_absolute_difference_as_percent_of_the_mean_size": 2.8, "mean_absolute_difference_in_changes_between_members_as_percent_of_their_mean_size": 7.4}, "RPBE against r²SCAN+rVV10": {"on_each_member's_sign": {"agree": 3, "disagree": 0}, "on_each_pair's_order": {"agree": 3, "disagree": 0}, "mean_difference": -0.018, "mean_absolute_difference_as_percent_of_the_mean_size": 3.5, "mean_absolute_difference_in_changes_between_members_as_percent_of_their_mean_size": 6.3}}}, {"quantity": "barrier for hopping, in any other direction, in eV", "methods_and_checks": ["Plane-wave PAW in the DFT code. Sites and paths were searched on a learned potential that was corrected to each member's first method, and were converged in every semilocal one, while any hybrid's values are single points. A barrier for hopping is the highest saddle on the lowest route that was found from the adatom's lowest site to a copy of it, less that site's energy. On flat faces, mostly of metals, r²SCAN+rVV10's barriers have a median error of 26% against 87 measurements, which misses our mark of 20%."], "members": [{"member": "W(100)", "note": "Its own record lists a doubt.", "r²SCAN+rVV10": 1.329, "PBEsol": 1.242, "RPBE": 1.291}, {"member": "W(211)", "note": "Its own record lists a doubt.", "PBEsol": 2.86, "r²SCAN+rVV10": 2.795, "RPBE": 2.621}], "agreement": {"margin": 0.02, "all methods": {"on_each_member's_sign": {"agree": 2, "disagree": 0}, "on_each_pair's_order": {"agree": 1, "disagree": 0}}, "PBEsol against r²SCAN+rVV10": {"on_each_member's_sign": {"agree": 2, "disagree": 0}, "on_each_pair's_order": {"agree": 1, "disagree": 0}, "mean_difference": -0.011, "mean_absolute_difference_as_percent_of_the_mean_size": 3.7, "mean_absolute_difference_in_changes_between_members_as_percent_of_their_mean_size": 10.4}, "RPBE against r²SCAN+rVV10": {"on_each_member's_sign": {"agree": 2, "disagree": 0}, "on_each_pair's_order": {"agree": 1, "disagree": 0}, "mean_difference": -0.106, "mean_absolute_difference_as_percent_of_the_mean_size": 5.1, "mean_absolute_difference_in_changes_between_members_as_percent_of_their_mean_size": 9.3}}}, {"quantity": "adsorption energy, in eV", "methods_and_checks": ["Plane-wave PAW in the DFT code. Sites and paths were searched on a learned potential that was corrected to each member's first method, and were converged in every semilocal one, while any hybrid's values are single points. An adsorption energy is from the clean slab and the free atom, and is negative where the atom binds. Against 26 measured adsorption energies of metal atoms, nearly all on metals, r²SCAN+rVV10's median error is 26% (0.53 eV; always guessing the measured median gives 15%), and it binds too strongly in 21. That misses our mark of 10%."], "members": [{"member": "W(100)", "note": "Its own record lists a doubt.", "r²SCAN+rVV10": -6.783, "PBEsol": -7.672, "RPBE": -6.387}, {"member": "W(110)", "r²SCAN+rVV10": -6.361, "PBEsol": -7.018, "RPBE": -5.948}, {"member": "W(211)", "note": "Its own record lists a doubt.", "PBEsol": -7.711, "r²SCAN+rVV10": -6.96, "RPBE": -6.515}], "agreement": {"margin": 0.02, "all methods": {"on_each_member's_sign": {"agree": 3, "disagree": 0}, "on_each_pair's_order": {"agree": 3, "disagree": 0}}, "PBEsol against r²SCAN+rVV10": {"on_each_member's_sign": {"agree": 3, "disagree": 0}, "on_each_pair's_order": {"agree": 3, "disagree": 0}, "mean_difference": -0.766, "mean_absolute_difference_as_percent_of_the_mean_size": 11.4, "mean_absolute_difference_in_changes_between_members_as_percent_of_their_mean_size": 38.7}, "RPBE against r²SCAN+rVV10": {"on_each_member's_sign": {"agree": 3, "disagree": 0}, "on_each_pair's_order": {"agree": 3, "disagree": 0}, "mean_difference": 0.418, "mean_absolute_difference_as_percent_of_the_mean_size": 6.2, "mean_absolute_difference_in_changes_between_members_as_percent_of_their_mean_size": 8.2}}}]}